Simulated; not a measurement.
{"formula": "Sc2CrAlC", "space_group": "P4/mmm", "property": "relaxed structure and formation energy", "method": {"name": "r²SCAN", "program": "dft", "known_error": "On magnetic metals in our tests, it missed measured formation enthalpies by 0.08 eV per atom and volumes by 2% on average. Its competing phases and elements may have used any of our builds. Put on one zero, their energies agreed within 0.13 meV per atom in nine of ten, but about one magnetic run in fifty ended in another state."}, "notes": ["A learned potential took the relaxation's first steps, and DFT finished it. No distortion of lower symmetry was looked for, except any that an order of spins or orbitals brings, so the crystal may be unstable against one.", "The hull is built from a list of measured and predicted phases of these elements, in the same method. Most of those were relaxed by a learned potential and then loosely by DFT, which in a few left the potential's cell as it was.", "In our tests the cohesive energies of 22 transition metals missed by 0.4 eV per atom on average, and a compound carries its elements' errors in proportion.", "The states at the Fermi level are averaged over about 0.1 eV.", "Our list of phases has no other structure of this formula, so none was compared.", "r²SCAN puts the magnetic metals Cr, Fe and Co too low in energy beside many of their compounds, so one that has been made can seem unstable, most of all where that element is among its competing phases. In our tests, the formation energies of CoSb, Co₂P, Zr₂Co, HfCo₂, FeGe, FeSi and Cr₃Si lay about 0.1 to 0.2 eV per atom above measured ones, but those of Pt's alloys with Cr or Fe (CrPt₃, FePt, FePt₃ and Fe₃Pt) lay about as far below.", "r²SCAN can give a metal moments that are too large, or that the real one lacks, and can choose the wrong order."], "values": {"formation_energy_eV_per_atom": -0.465, "energy_above_hull_meV_per_atom": 72, "cohesive_energy_eV_per_atom": 5.01, "band_gap_eV": 0.0, "states_at_fermi_level_per_eV_per_atom": 0.28, "unenhanced_sommerfeld_coefficient_mJ_per_K2_per_mol_of_atoms": 0.65, "density_g_per_cm3": 3.73, "volume_Å3_per_atom": 16.13, "magnetic_order": "antiferromagnetic", "kind_of_order_is_decided_in_this_method": true, "net_moment_μB_per_formula_unit": 0.0, "dimensions_of_bonding": 3, "is_polar": false, "nearest_neighbours_Å": {"Cr–C": 1.99, "Sc–C": 2.25, "Sc–Al": 3.0}, "neighbours": {"Sc": "2 C at 2.25 Å (180° apart), 4 Cr at 3.00 Å, 4 Al at 3.00 Å and 4 Sc at 3.18 Å", "Cr": "2 C at 1.99 Å (180° apart), 8 Sc at 3.00 Å and 4 Al at 3.18 Å", "Al": "8 Sc at 3.00 Å and 4 Cr at 3.18 Å [cuboctahedron]", "C": "2 Cr at 1.99 Å (180° apart) and 4 Sc at 2.25 Å [CCr₂Sc₄ octahedron]"}, "shortest_distances_of_other_pairs_Å": {"Cr–Cr": 3.97, "Al–Al": 3.97}, "lowest_mixture_of_other_formulas": [{"formula": "Sc3AlC", "space_group": "Pm-3m", "share_of_atoms": 0.571, "formation_energy_eV_per_atom": -0.695, "structure_is_from": "the Materials Project"}, {"formula": "Sc2Cr4Al3C3", "space_group": "C2/m", "share_of_atoms": 0.343, "formation_energy_eV_per_atom": -0.408, "structure_is_from": "our own calculations"}, {"formula": "Cr", "share_of_atoms": 0.086}], "energy_above_that_mixture_meV_per_atom": 72}, "structure": {"cell": {"a": 4.504, "c": 3.975}, "sites": [["Sc", "2e", 0, 0.5, 0.5], ["Cr", "1a", 0, 0, 0], ["Al", "1c", 0.5, 0.5, 0], ["C", "1b", 0, 0, 0.5]], "relaxed_in": "r²SCAN", "before_relaxation": {"source": "a calculated one from the Alexandria database", "space_group": "P4/mmm", "cell": {"a": 4.523, "c": 3.878}, "sites": [["Sc", "2e", 0, 0.5, 0.5], ["Cr", "1a", 0, 0, 0], ["Al", "1c", 0.5, 0.5, 0], ["C", "1b", 0, 0, 0.5]]}}, "notes_on_the_results": {"notes": ["The formation energy is relative to hcp Sc (ferromagnetic in r²SCAN, unlike the real metal; the moments lower that metal by about 40 meV per Sc atom), antiferromagnetic bcc Cr, fcc Al and graphite.", "It has no gap, as the valence and conduction bands overlap, by at least 0.59 eV."]}, "run_times": {"relaxation_and_ground_state": ["The learned potential PET-OMat, first guess at the structure, which DFT may not use (5 atoms): 7 s on 4 vCPUs (Intel Xeon).", "r²SCAN single point, 10 runs: from 5 s (5 atoms, 384 k-points, light settings) to 34 s (10 atoms, 192 k-points, spin-polarised, light settings) on 4 vCPUs, summing to 2.8 min.", "r²SCAN relaxation (5 atoms, 448 k-points, spin-polarised, 6 steps): 28 s on 4 vCPUs (Intel Xeon).", "r²SCAN relaxation, 4 runs (spin-polarised): from 6 s (5 atoms, 1,024 k-points, 5 steps) to 20 s (10 atoms, 216 k-points, 6 steps) on 16 vCPUs, summing to 44 s.", "r²SCAN single point with band energies, 4 runs (10 atoms, 8×8×8 k-mesh, spin-polarised): from 7 s (bands at 35 k-points) to 17 s (bands at 425 k-points) on 16 vCPUs, summing to 46 s.", "Together these used 38 vCPU-minutes."]}}